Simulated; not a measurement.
{"formula": "CeC2", "space_group": "I4/mmm", "property": "barrier to an atom's migration", "of": {"atom": "C", "mechanism": "vacancy", "path": "the easiest"}, "method": {"name": "r²SCAN in a supercell, on paths from nudged elastic bands in the learned potential PET-OMat", "program": "Our DFT code, with UPET 0.3.1 and ASE 3.30 for the paths", "known_error": ""}, "notes": ["The barrier is the least energy, above the lowest form of one isolated vacancy, at which the hops that were found join into an endless path. The energy to make the vacancy, its binding to other defects, and zero-point motion are left out.", "The supercell has 48 atoms and repeats every 10.0 Å, with the crystal's lattice held. The vacancy is neutral, since the crystal is a metal.", "The potential's own figures and the size corrections come from structures that the learned potential PET-OMat relaxed and DFT didn't. The potential was trained on PBE.", "Each energy has its own size correction, for the strain between the defect and its periodic copies, which the potential finds in a cell of 288 atoms.", "The search follows a limited number of forms and hops, and can miss a lower path.", "Fixed settings of the search for hops, unless a run says otherwise: BFGS relaxes the defect's forms to 0.015 eV/Å or for 150 steps, whichever comes first. Each hop is first relaxed halfway along, in up to 5 of the roomiest ways past the atoms in between. Only hops that may bear on a barrier, and a few more, get a band, by one of those ways. Another way gets one only if its middle lies below that band's top, so a lower way can be missed. A band starts with 5 to 9 images between its ends, and has springs of 1 eV/Å² and the improved tangent. FIRE moves it to 0.3 eV/Å or for 25 steps, and then, with its top image climbing and looser limits for the others, to 0.04 eV/Å or for 80 steps. A band that passes a resting place is split there. A top image that hasn't settled is then moved on its own, by BFGS. A hop is given up if its ends relax to other places, if over 0.12 eV/Å is left on its top image, or if an atom jumps over 2.2 Å between images. In a larger cell BFGS relaxes each form and saddle to 0.01 eV/Å or for 110 steps, with a saddle kept from moving along its unstable mode, or along its band if none is found. It counts as lost there if its fastest atom's distance to one of its 4 nearest neighbours changes by over 0.3 Å. Any band still running 120 minutes into the search is stopped, and so is any relaxation at 180 minutes.", "Fixed settings of the denser bands in PET-OMat: up to 12 hops that still have no saddle, and may decide the easiest path or the barrier that was asked for, get such bands from two starts, and keep the lower. Those have 7 to 35 images between their ends, whatever number the run has set, and springs of 5 eV/Å². FIRE moves them whole for up to 250 steps, and only then do their top images climb, by BFGS. They are given up 220 minutes into the search, and in this potential the search's other two limits on time are 180 minutes longer than usual.", "Fixed settings of DFT's correction of a hop: it takes up to 10 quasi-Newton steps, which start from the potential's force constants and move no atom over 0.2 Å. They end once the next is predicted to change the energy by under 0.02 eV, or 0.06 after the last that is allowed, and that change is added. A saddle whose first forces reach 0.15 eV/Å (rms) is also tested by a step off it, if any step is left.", "The remaining notes are on the crystal's structure and ground state.", "r²SCAN leaves the 4f electron of trivalent Ce at the Fermi level, which can make an insulator a metal. A partly filled 4f shell has several states in r²SCAN, and a calculation can end in one that is up to 0.1 eV per atom above the lowest.", "r²SCAN can give a metal moments that are too large, or that the real one lacks, and can choose the wrong order."], "structure": {"cell": {"a": 3.812, "c": 6.394}, "sites": [["Ce", "2a", 0, 0, 0], ["C", "4e", 0, 0, 0.3984]], "relaxed_in": "r²SCAN", "starting_structure": "a measured one from the Crystallography Open Database"}, "values": {"barrier_eV": 2.29, "path_crosses_the_crystal": "in all three directions", "hops_calculated_in_DFT": [{"between": "two C sites", "length_Å": 3.3, "saddle_above_the_lowest_form_eV": 2.29}, {"between": "two C sites", "length_Å": 4.03, "direction": "in the ac plane", "saddle_above_the_lowest_form_eV": 2.63}], "neighbours_of_the_moving_atom": {"at_the_limiting_saddle": "1 C at 1.37 Å", "nearest_other_atom_there": "C at 2.09 Å", "nearest_C_there_had_they_not_moved": "1.54 Å", "nearest_C_when_it_is_on_its_lattice_site": "1 at 1.30 Å"}, "size_correction_in_the_barrier_eV": -0.02, "by_the_learned_potential_alone": {"barrier_eV": 1.82, "energies_along_the_limiting_hop_without_size_correction_eV": [0.0, 0.0, 0.06, 0.29, 0.62, 0.91, 1.12, 1.27, 1.38, 1.49, 1.67, 1.84, 1.53, 0.69, 0.15, 0.0, -0.01, 0.02, 0.06, 0.12, 0.18, 0.34, 1.1, 1.51, 1.17, 0.7, 0.33, 0.1, 0.0, 0.0, 0.01], "limiting_hop_bows_by_Å": 0.8}}, "ground_state": {"method": "r²SCAN", "program": "our DFT code", "energy_above_hull_meV_per_atom": 0, "magnetic_order": "antiferromagnetic"}, "repeats": [{"of": "a search for hops corrected by DFT", "report": ["The barrier for C by vacancies isn't settled in VASP, since a calculation of the supercell couldn't be completed."]}], "notes_on_the_results": {"notes": ["The path passes a resting place that DFT didn't calculate, and that the potential, on a structure that it alone relaxed, puts within 0.01 eV of the lowest form. If DFT had it lower than that form, the barrier would be higher by the difference. The path that was followed crosses the crystal in the ab plane. With other hops, which only the potential followed here and puts no higher than the limiting one, a path crosses the crystal in all three directions.", "In the potential, and before any correction for the cell's size, the limiting hop has a resting place on the way, 1.85 eV below the saddle.", "The supercell's net moment is 1.3 μB with the vacancy at rest, and 0.6 at the saddle. Each was started from one pattern of spins, and other states of the spins or orbitals, which weren't searched, could shift the barrier.", "On the potential's vacancy and saddle, r²SCAN found forces of 0.15 eV/Å (rms). Relaxing them in r²SCAN moved atoms by up to 0.20 Å. That took 1 step for the vacancy and 1 step for the saddle.", "Of 4 candidate hops, the potential has a finished band for each. With no correction for the cell's size, it has the limiting hop's top at 1.84 eV. The lowest hops that this calculation left to the potential are one of 1.30 Å along c, with its top at 0.01 eV; one of 3.81 Å along a, at 2.25 eV.", "Joining hops into one network in all three directions takes 2.29 eV, by a calculation that rests partly on structures which only the potential relaxed.", "To the potential this lattice is stretched, with a mean tension of 3.4 GPa, which can shift its own values. The cells of the vacancy and the saddle may have ended in different states of their partly filled f shells, which would shift the barrier. PET-OMat takes no spins as input, and learned mostly from parallel ones.", "In the supercell the potential has 1.84 eV for the saddle that limits its own easiest path, and on the same structures, with no atom moved, a second potential, MACE-MPA-0, has 1.96 eV."]}, "run_times": {"this_property": ["The learned potential PET-OMat, relaxations and nudged elastic bands for a vacancy's hops, then single points of the smaller cell in MACE-MPA-0 (47 atoms, at least 4 paths, minima and saddles relaxed again with 287 atoms): 1.9 h on 16 vCPUs (AMD EPYC).", "The learned potential PET-OMat, finite-difference Hessian to precondition DFT's steps, 3 runs (47 atoms): 26 to 31 s each on 4 vCPUs (AMD EPYC), summing to 84 s.", "Our DFT code, r²SCAN single point, 8 runs (47 atoms, 72 k-points, spin-polarised): 58 s to 16 min each on 16 vCPUs (Intel Xeon), summing to 48 min.", "Together these used 43 vCPU-hours."]}}